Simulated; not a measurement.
{"formula": "InO", "space_group": "I4/mmm", "property": "point defect", "of": {"defect": "C on O's site"}, "method": {"name": "r²SCAN supercell at one k-point, searched from several starting structures in PBEsol, corrected for its size, and set against HSE06's band edges", "program": "VASP 6.6.1, with our DFT code for the band edges and the permittivity, and pydefect 0.10.1 for the correction", "known_error": "Twenty-four acceptors' levels were 0.26 eV from measured ones on average, and mostly too deep; formation energies were 0.5 eV off for Schottky and Frenkel pairs, nearly all in halides, and a like calculation of neutral oxygen vacancies was 0.8 eV off."}, "notes": ["Charges from +4 to −2 were calculated, in a supercell of 48 atoms whose images lie 9.6 Å apart. There, at one mean-value k-point, away from Γ, VASP relaxed 26 defect structures with PBEsol, and then, with r²SCAN, the best at each charge that the defect held. A relaxation stops, often at its first step in the second functional, once it is predicted to gain under 4 meV more in the first or 8 meV in the second, and that gain is counted. One that runs out of steps may have up to 50 meV left. The size correction (after Kumagai and Oba) uses a static permittivity of 9.4 to 11.8 by axis.", "O₂ is taken as no richer than at 1000 K and 1 bar, and all else is at 0 K.", "The remaining notes are on the crystal's structure and ground state.", "The gap of an oxide of Zn, Cd, In or tetravalent Sn in r²SCAN is often half the real one."], "caution": "Some of these results are doubtful; see the notes after them.", "values": {"host_band_gap_eV": 1.64, "stable_charges": null, "transition_levels": [{"charges": "+3/+2", "above_valence_band_eV": 0.05, "below_conduction_band_eV": 1.58}, {"charges": "+2/0", "above_valence_band_eV": null, "below_conduction_band_eV": null}], "formation_energy_with_fermi_level_at_valence_band_top_eV": {"+4": 2.28, "+3": 2.22, "+2": 2.27, "+1": 3.79, "0": null}, "formation_energy_with_fermi_level_in_mid_gap_eV": 3.91, "growth_for_these_energies": {"favours_the_defect": "most", "chemical_potentials_from_elements_at_0_K_eV": {"C": 0.0, "O": -3.09}, "in_equilibrium_with": ["elemental C", "elemental In"]}, "unpaired_electrons": {"+3": 1, "+2": 0}}, "structure": {"cell": {"a": 3.914, "c": 9.507}, "sites": [["In", "4e", 0, 0, 0.1458], ["O", "4d", 0, 0.5, 0.25]], "relaxed_in": "r²SCAN", "starting_structure": "a calculated one from the Alexandria database"}, "ground_state": {"method": "r²SCAN", "program": "our DFT code", "energy_above_hull_meV_per_atom": 0, "magnetic_order": "none"}, "notes_on_the_results": {"notes": ["Aligned by the mean electrostatic potential, HSE06's valence-band top lies 0.35 eV below r²SCAN's, and its conduction-band bottom 0.20 eV above r²SCAN's, whose gap is 1.08 eV with the supercell's settings. Unless it is said below, a deep level stays put while those edges move, so its depth changes by that edge's shift.", "The level (+2/0) isn't given: a further electron may well be held like the one before it, but this method can't show how deeply.", "At a charge of −1, with one unpaired electron and 49% of the atoms' spin on one C, it has 4 In at 2.18 Å, where O had 4 In at 2.19 Å. At a charge of +2, it has 1 O at 1.18 Å, where O had 4 In at 2.19 Å (of which 4 In are now 2.47 to 4.39 Å away), and lies 2.2 Å off the site, and one O atom has moved 3.2 Å off its site. At a charge of +3, with one unpaired electron and 58% of the atoms' spin on two In, one O and one C, it has 1 O at 1.18 Å, where O had 4 In at 2.19 Å (of which 4 In are now 2.46 to 4.20 Å away), and lies 1.9 Å off the site, and one O atom has moved 2.9 Å off its site.", "That near the valence-band top, and at so high a charge, (+3/+2) may not lie in the gap at all, given the error of the correction for the cell's size.", "These further numbers aren't settled. By r²SCAN's own states, at +4, +3, +2, +1, 0, −1 and −2, (+2/−1) lies 0.47 eV below the conduction-band bottom, and (+1/0) lies 0.03 eV inside the conduction band.", "Whether a charge more negative than 0 is stable isn't known, since that turns on an energy that this method can't give.", "These numbers aren't settled, and are only for information. The charges that came out stable are +3, +2 and −1. With the Fermi level at the valence-band top, the formation energy came out at 5.40 eV or less at a charge of 0, 5.75 eV at −1 and 7.51 eV at −2. A bound isn't a run's energy, but that of the next charge with a weakly bound carrier added. Counted from the valence-band top, the runs put the level (+2/−1) at 1.16 eV.", "At a charge of +4, where it isn't stable, the last carriers may be the band's own, which only so small a cell holds near the defect. The size correction reaches 2.5 eV, so the energy at a charge of +4 is less sure. The level (+3/+2) lies inside r²SCAN's own valence band, and would leave the gap if it moved with that edge to HSE06's. At a charge of +2 it has moved so far that it is really an interstitial beside a vacancy. Only the nearest neighbours are listed, so longer bonds may be left out."]}, "run_times": {"this_property": ["Our DFT code, r²SCAN single point (4 atoms, 128 k-points): 2 s on 4 vCPUs (AMD EPYC 9R45).", "Our DFT code, HSE06 single point with band energies (4 atoms, 243 k-points, bands at 1 k-point): 8 s on 16 vCPUs (AMD EPYC 9R45).", "Our DFT code, r²SCAN single point with band energies (4 atoms, 243 k-points, bands at 4 k-points): 3 s on 4 vCPUs (Intel Xeon 6975P-C).", "Our DFT code, r²SCAN DFPT Γ-point phonons, permittivity and Born charges with their ground state (4 atoms, 288 k-points, further k-points of its own for the field's response): 31 s on 4 vCPUs (Intel Xeon 6975P-C).", "pydefect, finite-size charge corrections, 27 runs: 2 to 4 s each on 4 vCPUs, summing to 68 s.", "Its runs, timed or not, include those on the perfect crystal, and any on an element, but not those behind its hull of competing phases."]}}